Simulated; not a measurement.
{"step": "AlH2(N(CH3)3)* → AlH2* + N(CH3)3*", "face": "NiAl(100)", "about": "Part of a network of reactions for the thermal atomic layer deposition of NiAl on itself. The slab was cut from the crystal at rev-vdW-DF2's lattice (a = 2.881 Å), and is 8.6 Å thick, with its lowest 57% of atoms held and Al outermost. In rev-vdW-DF2 its surface energy is 26% above that of the lowest face that was tried, (110), at chemical potentials midway between those of the film's equilibria with its two neighbouring solids. In rev-vdW-DF2's tests of this slab with Cl, CO and an adatom, a finer k-mesh than the energies' moved an energy of adsorption by up to 0.02 eV (1.4%), a wider cell (where the site was the same) by 0.007 eV (0.4%), and more held layers by 0.03 eV (1.9%), where the percentages are of those energies' mean size.", "method": "Plane-wave PAW DFT in our DFT code. rev-vdW-DF2 made the structures and vibrations, from starts that learned potentials proposed, and r²SCAN+rVV10, optB88-vdW and RPBE are single points on those structures. optB88-vdW is close kin to rev-vdW-DF2, so their agreement shows little, and RPBE has no dispersion, so it binds large fragments too weakly. A star marks what is adsorbed. Each fragment is alone in its cell on a clean face, where a film that grows is crowded and rough. Energies are electronic, with no zero-point energy unless they say so. The slab is Al48Ni36, with its lowest 48 atoms held, in a cell of 1.00 nm² by 27.5 Å, with a dipole correction. Its k-mesh is 2×2 shifted for structures and 3×3 shifted for energies, which are extrapolated from a Gaussian smearing of 0.2 eV. Each energy had a search for lower electronic states. rev-vdW-DF2's also tested for a magnet, and the other methods have spin only where it found one. Wavenumbers are with the slab held still, so by the reduced mass the stretch of a bond to one of its atoms is too low, by up to about half where that atom is much the lighter. Reactants and products are each at their lowest found, and apart, from runs that aren't among those timed here. Atoms count as bonded within 1.22 times the sum of their covalent radii plus 0.1 Å, and hollows of different stacking aren't told apart.", "search": "The learned potential PET-MAD began 18 scans and 40 guesses with the bonds half made, and refined the lowest, which it also tried at 24 other places. Another learned potential climbed from 32 copies of the lowest tops. DFT tried 1 of the lowest paths, and a lower one may exist. Moves between sites and conformers are taken to be faster than the step. One calculator jumped between all these structures, which is the likely cause of any warning on its trajectory's energy.", "known_errors": ["Against 15 barriers of small molecules on Ru, Rh, Ir and NiAl, derived from measurements (three are those of functionals that match molecular beams, one of them RPBE), the mean absolute error was 0.41 eV (46% of the mean size) in rev-vdW-DF2, 0.50 (55%) in r²SCAN+rVV10, 0.35 (39%) in optB88-vdW and 0.16 (18%) in RPBE. On average rev-vdW-DF2 put the 7 from the gas 0.56 eV (77%) too low, the 5 splittings on the surface 0.29 eV (31%) too low and the 3 recombinations 0.28 eV (22%) too high. In rev-vdW-DF2, 29 differences between them of over 0.2 eV (0.87 on average) were 58% off, and 86% had the right sign. So rev-vdW-DF2 missed our pass mark (0.2 eV and 25%, with differences under 50% off and 85% right in sign). RPBE met it. Trends between faces are barely tested. No measured case had a halogen, a precursor or a large ligand, or was on Mo or a silicide.", "In all 26 whole reactions that were checked against tabulated enthalpies (of metal halides, carbonyls and RuO₄), all four methods put the way from the gaseous precursor to the film too far uphill, by a mean 1.6 to 1.9 eV a molecule (47% to 57% of the mean size). Their spread doesn't show this error, and how it's shared among the steps is unknown.", "A random 162 steps were searched again on PET-MAD alone, about three times as hard and from another seed. In rev-vdW-DF2 its top was over 0.1 eV lower (about 14% of a typical barrier) in 24, and that much higher in 11. Only 10 of the lower ones were converged saddles that lead to the products, and those were at most 0.5 eV lower.", "As a test of the program alone, VASP made r²SCAN+rVV10 single points on the same structures for 1099 steps of smaller fragments without spin. Its barriers differed from our DFT code's by a mean 0.004 eV (0.6% of their mean size), and by at most 0.03."], "outcome": "On the lowest proposed path DFT couldn't converge this step's saddle, so the barrier is only an estimate, which may be too high or too low. The top is no stationary point: DFT relaxed it with its reacting coordinates held where PET-MAD's path was highest, and with springs on any other bond within the adsorbate that was about to part. ", "reaction_energy_eV": {"rev-vdW-DF2": 0.03, "r²SCAN+rVV10": 0.13, "optB88-vdW": 0.0, "RPBE": 0.12, "range": "0.13 eV, of values near zero (0.13 eV without RPBE)", "signs": "too near zero to tell"}, "in_rev-vdW-DF2": {"apart": {"AlH2(N(CH3)3)*": "Al to 4 Al; H to 1 Al (×2)", "AlH2*": "Al to 4 Al; H to 1 Al", "N(CH3)3*": "N to 1 Al"}, "at_the_top": {"bonds_to_the_slab_Å": {"Al1–Al(s)": [2.63, 2.71, 2.75, 2.77], "Al1–Ni(s)": [2.95], "H15–Al(s)": [1.76], "H16–Al(s)": [1.73]}, "own_bonds_Å": {"C2–N6": 1.46, "N6–C7": 1.46, "N6–C11": 1.46, "Al1–H15": 1.79, "Al1–H16": 1.8}, "bader_charge_e": -0.95, "bader_charges_e": {"Al1": 0.78, "C2": 0.32, "N6": -0.97, "C7": 0.32, "C11": 0.33}, "work_function_eV": {"clean": 4.22, "with_it": 3.69}, "d_band_centre_of_the_bonded_atoms_when_clean_eV": -1.98, "largest_move_of_a_slab_atom_Å": 0.14, "wavenumbers_cm-1": "21i 39 50 67 100 113 163 191 218 254 270 284 374 411 421 533 674 814 1020 1024 1031 1066 1073 1077 1120 1162 1175 1252 1254 1260 1381 1387 1413 1418 1422 1424 1437 1446 1451 2820 2832 2841 2935 2938 2951 2979 2992 2997", "structure_Å": "Al1 0.00 0.00 1.70; C2 1.49 -3.93 3.40; H3 1.01 -4.65 2.72; H4 2.51 -3.73 3.04; H5 1.55 -4.39 4.41; N6 0.72 -2.69 3.42; C7 -0.66 -2.94 3.81; H8 -0.73 -3.34 4.85; H9 -1.11 -3.67 3.12; H10 -1.24 -2.01 3.75; C11 1.36 -1.71 4.29; H12 2.38 -1.49 3.93; H13 0.78 -0.77 4.29; H14 1.43 -2.07 5.34; H15 1.75 0.37 1.73; H16 -0.23 1.78 1.69; Ni(s) 0.10 0.07 -1.25; Al(s) -1.99 -0.43 0.04; Al(s) -0.30 2.14 0.00; Al(s) 2.16 0.48 0.03; Al(s) 0.48 -2.05 0.00"}}, "run_times": ["a search for a fragment's poses with the learned potential PET-MAD (100 atoms): 718 s on 16 vCPUs (Intel Xeon).", "a search for a step's saddles with the learned potential PET-MAD (100 atoms): 1,024 s on 16 vCPUs (Intel Xeon).", "rev-vdW-DF2 search for a saddle and its ends in our DFT code, with the learned potential PET-MAD choosing the steps (100 atoms): 4,753 s on 16 vCPUs (Intel Xeon).", "rev-vdW-DF2 relaxation of a slab in our DFT code (84 atoms): 53 s on 16 vCPUs (Intel Xeon).", "rev-vdW-DF2 single point on a slab in our DFT code, with a search for lower electronic states, 3 runs (84 to 100 atoms): 37 to 360 s each on 16 vCPUs (AMD EPYC, Intel Xeon).", "r²SCAN+rVV10 single point on a slab in our DFT code, with a search for lower electronic states, 2 runs (84 to 100 atoms): 130 to 224 s each on 16 vCPUs (AMD EPYC).", "optB88-vdW single point on a slab in our DFT code, with a search for lower electronic states, 2 runs (84 to 100 atoms): 61 to 73 s each on 16 vCPUs (Intel Xeon).", "RPBE single point on a slab in our DFT code, with a search for lower electronic states, 2 runs (84 to 100 atoms): 34 to 44 s each on 16 vCPUs (AMD EPYC, Intel Xeon).", "searches for saddles and their ends with a learned potential, and not DFT (100 atoms): 29 s on one shared H100.", "rev-vdW-DF2 force constants of an adsorbate by finite differences in our DFT code, 3 runs (100 atoms): 397 to 1,658 s each on 16 vCPUs (AMD EPYC, Intel Xeon)."]}